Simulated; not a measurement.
{"formula": "Ba4Sb2O", "space_group": "I4/mmm", "property": "lattice thermal conductivity", "of": {"temperature_K": 300}, "method": {"name": "harmonic phonons by finite displacements in r²SCAN+rVV10", "program": "Our DFT code for the forces and phonopy 4.13 for the interpolation, with our own scripts for the force constants and sums", "known_error": "In our tests of r²SCAN, 11 of 136 crystals with a measured structure had an imaginary mode, and in 7 crystals whose lowest mode was at 20i to 73i cm⁻¹, VASP's lay within 9 cm⁻¹ of it."}, "notes": ["The values leave out spin–orbit coupling.", "The remaining notes are on the crystal's structure and ground state.", "Without spin–orbit coupling, a narrow gap in r²SCAN+rVV10 of a compound of Sb, Te, Hg or Tl can be too wide as well as too narrow.", "With spin–orbit coupling a gap in r²SCAN+rVV10 is usually too narrow, so it needn't be nearer the real one than the gap without."], "caution": "Some of these results are doubtful; see the notes after them.", "structure": {"cell": {"a": 5.247, "c": 18.236}, "sites": [["Ba", "4c", 0, 0.5, 0], ["Ba", "4e", 0, 0, 0.1704], ["Sb", "4e", 0, 0, 0.3623], ["O", "2a", 0, 0, 0]], "relaxed_in": "r²SCAN+rVV10", "starting_structure": "a calculated one from the Materials Project"}, "values": {"conductivity_W_per_m_K": null}, "ground_state": {"method": "r²SCAN+rVV10", "program": "our DFT code", "energy_above_hull_meV_per_atom": 0, "magnetic_order": "none"}, "notes_on_the_results": {"notes": ["No conductivity was calculated, since the Boltzmann equation needs every phonon to be real.", "There are imaginary modes at 3 of the 4 wavevectors that were calculated. The lowest calculated mode is 81i cm⁻¹ at Γ. It has 64% of its kinetic energy on O and 34% on Ba, and moves the atoms mostly along c. O moves furthest. So the crystal would distort at 0 K, unless zero-point motion prevents it. Heat can make such a structure stable, which harmonic phonons can't show."]}, "run_times": {"this_property": ["Our DFT code, r²SCAN+rVV10 single point (7 atoms, 256 k-points): 15 s on 4 vCPUs (AMD EPYC).", "Our DFT code, r²SCAN+rVV10 single point, 24 runs: from 13 s (7 atoms, 256 k-points) to 52 s (14 atoms, 128 k-points) on 16 vCPUs (AMD EPYC), summing to 11 min.", "Our DFT code, r²SCAN DFPT permittivity and Born charges with their ground state (7 atoms, 100 k-points, 600-point k-mesh for the density and further k-points of its own for the field's response): 31 s on 16 vCPUs (AMD EPYC).", "phonopy, phonon spectrum and thermal properties from given force constants (7 atoms): 2 s on 4 vCPUs (AMD EPYC).", "phonopy, phonon density of states from given force constants (7 atoms): 1 s on 4 vCPUs (AMD EPYC).", "Together these used 3.2 vCPU-hours."]}}